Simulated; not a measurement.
{"formula": "ZrPtGa", "space_group": "P-62c", "property": "relaxed structure and formation energy", "method": {"name": "r²SCAN", "program": "dft", "known_error": "On alloys and other crystals with few anions or none in our tests, it missed measured formation enthalpies by 0.05 eV per atom and volumes by 1.5% on average. Its competing phases and elements may have used one too. Put on one zero, their energies agreed within 0.13 meV per atom in nine of ten, but about one magnetic run in fifty ended in another state."}, "notes": ["A learned potential took the relaxation's first steps, and DFT finished it. No distortion of lower symmetry was looked for, except any that an order of spins or orbitals brings, so the crystal may be unstable against one.", "The values with spin–orbit coupling rest on a further run, with no atom moved. All the others leave it out.", "The hull is built from a list of measured and predicted phases of these elements, in the same method. Most of those were relaxed by a learned potential and then loosely by DFT, which in a few left the potential's cell as it was.", "In our tests the cohesive energies of 22 transition metals missed by 0.4 eV per atom on average, and a compound carries its elements' errors in proportion.", "The states at the Fermi level are averaged over about 0.1 eV.", "A label such as Pt1 counts that element's sites, in the structure's order.", "The formation energy is relative to ω-Zr (lower in r²SCAN than its usual form), fcc Pt and α-Ga."], "structure": {"cell": {"a": 7.156, "c": 7.122}, "sites": [["Zr", "6h", 0.0219, 0.4087, 0.25], ["Pt", "2b", 0, 0, 0.25], ["Pt", "4f", "1/3", "2/3", 0.5316], ["Ga", "6g", 0.7332, 0, 0]], "relaxed_in": "r²SCAN", "before_relaxation": {"source": "a calculated one from the Materials Project", "space_group": "P-62c", "cell": {"a": 7.163, "c": 7.109}, "sites": [["Zr", "6h", 0.022, 0.4084, 0.25], ["Pt", "2b", 0, 0, 0.25], ["Pt", "4f", "1/3", "2/3", 0.5315], ["Ga", "6g", 0.7326, 0, 0]]}}, "values": {"formation_energy_eV_per_atom": -1.08, "energy_above_hull_meV_per_atom": 0, "cohesive_energy_eV_per_atom": 5.82, "band_gap_eV": 0.0, "states_at_fermi_level_per_eV_per_atom": 0.36, "unenhanced_sommerfeld_coefficient_mJ_per_K2_per_mol_of_atoms": 0.85, "density_g_per_cm3": 11.23, "volume_Å3_per_atom": 17.55, "magnetic_order": "none", "formation_energy_with_spin_orbit_eV_per_atom": -1.079, "band_gap_with_spin_orbit_eV": 0.0, "states_at_fermi_level_with_spin_orbit_per_eV_per_atom": 0.27, "dimensions_of_bonding": 3, "is_polar": false, "nearest_neighbours_Å": {"Pt–Ga": 2.61, "Zr–Pt": 2.79}, "neighbours": {"Zr": "5 Pt (2 at 2.79, 1 at 2.85 and 2 at 2.88 Å), 6 Ga (2 at 2.99, 2 at 3.01 and 2 at 3.15 Å) and 4 Zr (2 at 3.57 and 2 at 3.58 Å)", "Pt1": "6 Ga at 2.61 Å and 3 Zr at 2.85 Å", "Pt2": "3 Ga at 2.67 Å, 6 Zr (3 at 2.79 and 3 at 2.88 Å) and 1 Pt at 3.11 Å", "Ga": "4 Pt (2 at 2.61 and 2 at 2.67 Å) and 6 Zr (2 at 2.99, 2 at 3.01 and 2 at 3.15 Å)"}, "shortest_distances_of_other_pairs_Å": {"Ga–Ga": 3.31}, "lowest_mixture_of_other_formulas": [{"formula": "Zr2PtGa2", "space_group": "P4/mbm", "share_of_atoms": 0.556, "formation_energy_eV_per_atom": -0.919, "structure_is_from": "Alexandria"}, {"formula": "Pt2ZrGa", "space_group": "P6_3/mmc", "share_of_atoms": 0.444, "formation_energy_eV_per_atom": -1.089, "structure_is_from": "our own calculations"}], "energy_above_that_mixture_meV_per_atom": -86}, "notes_on_the_results": {"notes": ["Another structure of this formula, one from the Materials Project in space group P-62m, lies 9 meV per atom above the crystal.", "The relaxed crystal is itself among the listed phases, one from the Materials Project, and the Materials Project or the COD lists a sample in its space group.", "No lower state came from starting with parallel spins."]}, "run_times": {"relaxation_and_ground_state": ["r²SCAN single point, 5 runs (18 atoms): from 17 s (5×5×5 k-mesh, light settings) to 40 s (4×4×4 k-mesh, spin-polarised) on 4 vCPUs (AMD EPYC), summing to 2.8 min.", "r²SCAN relaxation (18 atoms, 135 k-points, 7 steps): 22 s on 16 vCPUs (AMD EPYC).", "r²SCAN single point with band energies (18 atoms, 6×6×6 k-mesh, bands at 80 k-points): 25 s on 16 vCPUs (AMD EPYC).", "r²SCAN single point with density of states (18 atoms, 4×4×4 k-mesh, 8×8×8 k-mesh for the density of states): 14 s on 16 vCPUs (AMD EPYC).", "r²SCAN+SOC single point with density of states (18 atoms, 4×4×4 k-mesh, 8×8×8 k-mesh for the density of states): 49 s on 16 vCPUs (AMD EPYC).", "Together these used 40 vCPU-minutes."]}}